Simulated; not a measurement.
{"formula": "AuGa", "space_group": "Pnma", "property": "surface energy and work function", "of": {"face": "(1 0 0)", "termination": "Ga, with 2 Au at 1.09 Å beneath it as cut"}, "method": {"name": "r²SCAN on a slab", "program": "dft", "known_error": "In our r²SCAN tests, work functions were 0.2 eV too low on average and up to 0.7 (37 faces of 16 crystals), and five elements' mean surface energies within 21% of measurement; compounds' are untested."}, "notes": ["The surface stress is rough: in our test on one face of a metal, it went from 0.8 to 1.9 N/m with the mesh and the thickness.", "The cut breaks 25.9 Au–Ga (2.61 to 2.76 Å) bonds per nm², for the two new faces together.", "The slab is bare and stoichiometric. A learned potential (PET-OMat) chose its cut and starting positions, from which r²SCAN relaxed it. A reconstruction may have been missed, and no other thickness was tried.", "The values leave out spin–orbit coupling."], "caution": "The crystal's structure or ground state is in some doubt; see the notes after the results.", "structure": {"cell": {"a": 6.117, "b": 3.659, "c": 6.343}, "sites": [["Au", "4c", 0.0047, 0.25, 0.1883], ["Ga", "4c", 0.1788, 0.25, 0.5761]], "relaxed_in": "r²SCAN", "starting_structure": "a measured one from the Crystallography Open Database", "slab": {"atoms": 24, "thickness_A": 18.3, "surface_cell": {"a": 3.66, "b": 6.34, "gamma": 90.0}}}, "values": {"surface_energy_J_per_m2": 0.92, "work_function_eV": 4.49, "tensile_surface_stress_averaged_over_directions_N_per_m": 1.5, "outer_atoms_move_out_from_slab_middle_A": {"Ga": -0.13}}, "ground_state": {"method": "r²SCAN", "program": "dft", "energy_above_hull_meV_per_atom": 0, "magnetic_order": "none"}, "notes_on_the_results": {"notes": ["The remaining notes are on the crystal's structure and ground state.", "Its cell's b ends 7% longer than in the measured structure from which it began, which is beyond the usual error."]}, "run_times": {"this_property": ["The learned potential PET-OMat, first guess at the structure, which DFT may not use (8 atoms): 11 s on 4 vCPUs (AMD EPYC).", "The learned potential PET-OMat, screening and relaxations of candidate slabs, 3 runs (at most 112 atoms): from 33 s (1 face) to 4.1 min (14 faces) on 16 vCPUs, summing to 5.6 min.", "r²SCAN relaxation in a fixed cell, 3 runs (cell with vacuum): from 54 s (32 atoms, 30 k-points, 5 steps) to 7.3 min (48 atoms, 30 k-points, 11 steps) on 16 vCPUs (AMD EPYC), summing to 9.4 min.", "r²SCAN single point, 6 runs: from 14 s (8 atoms, 1,485 k-points) to 4.6 min (48 atoms, 72 k-points, cell with vacuum) on 16 vCPUs (AMD EPYC), summing to 7.8 min.", "Together these used 6.1 vCPU-hours.", "These runs were for 3 cuts of its faces together."]}}